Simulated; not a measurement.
{"step": "CCHCHCHC* → CCHCHCC* + H*", "face": "Ru(10-15)", "about": "Part of a network of reactions for the thermal atomic layer deposition of Ru on itself. The slab was cut from the crystal at rev-vdW-DF2's lattice (a = 2.711, c = 4.276 Å), and is 7.2 Å thick, with its lowest 50% of atoms held. It has narrow (0001) terraces, between steps of both close-packed sorts. In rev-vdW-DF2's tests of this slab with Cl, CO and an adatom, a finer k-mesh than the energies' moved an energy of adsorption by up to 0.01 eV (0.6%), a wider cell (where the site was the same) by 0.01 eV (0.6%), and more held layers by 0.13 eV (7.0%), where the percentages are of those energies' mean size.", "method": "Plane-wave PAW DFT in our DFT code. rev-vdW-DF2 made the structures and vibrations, from starts that learned potentials proposed, and r²SCAN+rVV10, optB88-vdW and RPBE are single points on those structures. optB88-vdW is close kin to rev-vdW-DF2, so their agreement shows little, and RPBE has no dispersion, so it binds large fragments too weakly. A star marks what is adsorbed. Each fragment is alone in its cell on a clean face, where a film that grows is crowded and rough. Energies are electronic, with no zero-point energy unless they say so. The slab is Ru80, with its lowest 40 atoms held, in a cell of 1.35 nm² by 22.5 Å, with a dipole correction. Its k-mesh is 2×2 shifted for structures and 3×3 for energies, which are extrapolated from a Gaussian smearing of 0.2 eV. Each energy had a search for lower electronic states. rev-vdW-DF2's also tested for a magnet, and the other methods have spin only where it found one. Wavenumbers are with the slab held still, so by the reduced mass the stretch of a bond to one of its atoms is too low, by up to about half where that atom is much the lighter. Reactants and products are each at their lowest found, and apart, from runs that aren't among those timed here. Atoms count as bonded within 1.22 times the sum of their covalent radii plus 0.1 Å, and hollows of different stacking aren't told apart.", "search": "The learned potential PET-MAD began 18 scans and 40 guesses with the bonds half made, and refined the lowest, which it also tried at 24 other places. Another learned potential climbed from 32 copies of the lowest tops. DFT tried 1 of the lowest paths, and a lower one may exist. Moves between sites and conformers are taken to be faster than the step. One calculator jumped between all these structures, which is the likely cause of any warning on its trajectory's energy.", "known_errors": ["Against 15 barriers of small molecules on Ru, Rh, Ir and NiAl, derived from measurements (three are those of functionals that match molecular beams, one of them RPBE), the mean absolute error was 0.41 eV (46% of the mean size) in rev-vdW-DF2, 0.50 (55%) in r²SCAN+rVV10, 0.35 (39%) in optB88-vdW and 0.16 (18%) in RPBE. On average rev-vdW-DF2 put the 7 from the gas 0.56 eV (77%) too low, the 5 splittings on the surface 0.29 eV (31%) too low and the 3 recombinations 0.28 eV (22%) too high. In rev-vdW-DF2, 29 differences between them of over 0.2 eV (0.87 on average) were 58% off, and 86% had the right sign. So rev-vdW-DF2 missed our pass mark (0.2 eV and 25%, with differences under 50% off and 85% right in sign). RPBE met it. Trends between faces are barely tested. No measured case had a halogen, a precursor or a large ligand, or was on Mo or a silicide.", "A random 162 steps were searched again on PET-MAD alone, about three times as hard and from another seed. In rev-vdW-DF2 its top was over 0.1 eV lower (about 14% of a typical barrier) in 24, and that much higher in 11. Only 10 of the lower ones were converged saddles that lead to the products, and those were at most 0.5 eV lower.", "As a test of the program alone, VASP made r²SCAN+rVV10 single points on the same structures for 1099 steps of smaller fragments without spin. Its barriers differed from our DFT code's by a mean 0.004 eV (0.6% of their mean size), and by at most 0.03."], "outcome": "The top is a saddle that was converged on DFT's forces, with a negative curvature along its mode. DFT relaxations from its two sides gave the structures before and after it. Those could stop at 0.05 eV/Å, so either may be a shelf and no true minimum.", "top_above_the_reactants_eV": {"rev-vdW-DF2": 0.88, "r²SCAN+rVV10": 0.92, "optB88-vdW": 0.94, "RPBE": 0.94, "range": "0.06 eV, 7% of their mean size (0.06 eV without RPBE)"}, "reaction_energy_eV": {"rev-vdW-DF2": 0.16, "r²SCAN+rVV10": 0.12, "optB88-vdW": 0.21, "RPBE": 0.19, "range": "0.09 eV, 53% of their mean size (0.09 eV without RPBE)", "signs": "agree"}, "rates": {"about": "By transition-state theory, at kT/h over the highest in free energy of the top and the two sides, with no tunnelling, diffusion or count of equivalent paths. Where two fragments meet, a constant is per site, and is to be multiplied by both coverages. The adsorbate's atoms vibrate harmonically on a rigid slab, with imaginary modes and those under 50 cm⁻¹ raised to that, which understates the entropy of what is loosely bound.", "°C": [200, 300, 400], "forward": {"rev-vdW-DF2_zero_point_change_to_the_top_eV": -0.16, "rev-vdW-DF2_prefactor_over_the_top_at_300_°C_per_s": "9.3e+12", "log10_rate_constant_per_s": {"rev-vdW-DF2": [5.2, 6.6, 7.6], "r²SCAN+rVV10": [4.8, 6.3, 7.4], "optB88-vdW": [4.5, 6.1, 7.2], "RPBE": [4.6, 6.1, 7.2], "range": [0.7, 0.5, 0.4], "range_without_RPBE": [0.7, 0.5, 0.4]}}, "backward": {"rev-vdW-DF2_zero_point_change_to_the_top_eV": -0.02, "rev-vdW-DF2_prefactor_over_the_top_at_300_°C_per_s": "7.3e+12", "log10_rate_constant_per_s": {"rev-vdW-DF2": [5.4, 6.7, 7.7], "r²SCAN+rVV10": [4.6, 6.1, 7.1], "optB88-vdW": [5.2, 6.6, 7.6], "RPBE": [5.1, 6.5, 7.5], "range": [0.8, 0.6, 0.6], "range_without_RPBE": [0.8, 0.6, 0.6]}}}, "in_rev-vdW-DF2": {"apart": {"CCHCHCHC*": "C to 3 Ru (×2); C to 1 Ru (×3)", "CCHCHCC*": "C to 3 Ru (×2); C to 2 Ru; C to 1 Ru (×2)", "H*": "H to 2 Ru"}, "along_the_path": {"before": {"eV_against_the_top_on_the_structures_mesh": -0.87, "parting_C2–H3_Å": 1.1, "bonded": "C to 3 Ru (×2); C to 1 Ru (×3)"}, "top": {"eV_against_the_top_on_the_structures_mesh": 0.0, "parting_C2–H3_Å": 1.7, "bonded": "C to 3 Ru (×2); C to 2 Ru; H to 1 Ru; C to 1 Ru (×2)"}, "after": {"eV_against_the_top_on_the_structures_mesh": -0.74, "parting_C2–H3_Å": 3.03, "bonded": "C to 3 Ru (×2); C to 2 Ru; H to 2 Ru; C to 1 Ru (×2)"}}, "at_the_top": {"bonds_to_the_slab_Å": {"C1–Ru(s)": [2.01, 2.01, 2.08], "C2–Ru(s)": [2.17, 2.21], "H3–Ru(s)": [1.69], "C4–Ru(s)": [2.14], "C6–Ru(s)": [2.51], "C8–Ru(s)": [2.03, 2.05, 2.08]}, "own_bonds_Å": {"C1–C2": 1.42, "C2–C4": 1.46, "C4–H5": 1.09, "C4–C6": 1.45, "C6–H7": 1.1, "C6–C8": 1.45}, "bader_charge_e": -1.32, "bader_charges_e": {"C1": -0.47, "C2": -0.2, "H3": -0.09, "C4": -0.1, "H5": 0.07, "C6": -0.11, "H7": 0.06, "C8": -0.47}, "work_function_eV": {"clean": 4.87, "with_it": 4.68}, "d_band_centre_of_the_bonded_atoms_when_clean_eV": -1.47, "largest_move_of_a_slab_atom_Å": 0.14, "wavenumbers_cm-1": "891i 213 227 319 360 395 416 436 463 503 529 589 715 746 815 922 1008 1110 1253 1259 1312 1672 2981 3070", "structure_Å": "C1 0.00 0.00 -0.06; C2 1.15 -0.07 0.77; H3 1.53 1.46 1.41; C4 1.54 -1.21 1.59; H5 2.02 -1.05 2.56; C6 1.18 -2.55 1.19; H7 1.32 -3.35 1.94; C8 0.39 -2.84 0.01; Ru(s) 0.21 1.35 -1.53; Ru(s) 0.52 -1.44 -1.48; Ru(s) -1.90 -0.31 -0.63; Ru(s) 2.43 1.49 -0.02; Ru(s) 2.85 -1.19 -0.09; Ru(s) 0.81 -4.17 -1.48; Ru(s) -1.58 -3.05 -0.62"}}, "run_times": ["a search for a fragment's poses with the learned potential PET-MAD (88 atoms): 646 s on 16 vCPUs (AMD EPYC).", "a search for a step's saddles with the learned potential PET-MAD (88 atoms): 840 s on 16 vCPUs (AMD EPYC).", "rev-vdW-DF2 search for a saddle and its ends in our DFT code, with the learned potential PET-MAD choosing the steps (88 atoms): 1,100 s on 16 vCPUs (Intel Xeon).", "rev-vdW-DF2 relaxation of a slab in our DFT code (80 atoms): 45 s on 16 vCPUs (AMD EPYC).", "rev-vdW-DF2 single point on a slab in our DFT code, with a search for lower electronic states, 3 runs (80 to 88 atoms): 29 to 441 s each on 16 vCPUs (AMD EPYC).", "r²SCAN+rVV10 single point on a slab in our DFT code, with a search for lower electronic states, 2 runs (80 to 88 atoms): 156 to 598 s each on 16 vCPUs (AMD EPYC, Intel Xeon).", "optB88-vdW single point on a slab in our DFT code, with a search for lower electronic states, 2 runs (80 to 88 atoms): 54 to 116 s each on 16 vCPUs (AMD EPYC).", "RPBE single point on a slab in our DFT code, with a search for lower electronic states, 2 runs (80 to 88 atoms): 37 to 54 s each on 16 vCPUs (AMD EPYC).", "searches for saddles and their ends with a learned potential, and not DFT (88 atoms): 19 s on one shared H100.", "rev-vdW-DF2 force constants of an adsorbate by finite differences in our DFT code, 2 runs (88 atoms): 591 to 3,152 s each on 16 vCPUs (AMD EPYC, Intel Xeon)."]}